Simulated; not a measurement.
{"formula": "Ti3InC", "space_group": "Cmcm", "property": "relaxed structure and formation energy", "method": {"name": "r²SCAN", "program": "dft", "known_error": "On alloys and other crystals with few anions or none in our tests, it missed measured formation enthalpies by 0.05 eV per atom and volumes by 1.5% on average. Its competing phases and elements may have used any of our builds. Put on one zero, their energies agreed within 0.13 meV per atom in nine of ten, but about one magnetic run in fifty ended in another state."}, "notes": ["A learned potential took the relaxation's first steps, and DFT finished it. No distortion of lower symmetry was looked for, except any that an order of spins or orbitals brings, so the crystal may be unstable against one.", "The hull is built from a list of measured and predicted phases of these elements, in the same method. Most of those were relaxed by a learned potential and then loosely by DFT, which in a few left the potential's cell as it was.", "In our tests the cohesive energies of 22 transition metals missed by 0.4 eV per atom on average, and a compound carries its elements' errors in proportion.", "The states at the Fermi level are averaged over about 0.1 eV.", "A label such as Ti1 counts that element's sites, in the structure's order.", "The formation energy is relative to ω-Ti (lower in r²SCAN than its usual form), tetragonal In and graphite."], "structure": {"cell": {"a": 3.146, "b": 11.36, "c": 8.645}, "sites": [["Ti", "4c", 0, 0.0249, 0.25], ["Ti", "8f", 0, 0.3805, 0.0344], ["In", "4c", 0, 0.7459, 0.25], ["C", "4a", 0, 0, 0]], "relaxed_in": "r²SCAN", "before_relaxation": {"source": "a calculated one from the Alexandria database", "space_group": "Cmcm", "cell": {"a": 3.16, "b": 11.429, "c": 8.673}, "sites": [["Ti", "4c", 0, 0.0243, 0.25], ["Ti", "8f", 0, 0.381, 0.0342], ["In", "4c", 0, 0.7457, 0.25], ["C", "4a", 0, 0, 0]]}}, "values": {"formation_energy_eV_per_atom": -0.61, "energy_above_hull_meV_per_atom": 35, "cohesive_energy_eV_per_atom": 5.42, "band_gap_eV": 0.0, "states_at_fermi_level_per_eV_per_atom": 0.72, "unenhanced_sommerfeld_coefficient_mJ_per_K2_per_mol_of_atoms": 1.7, "density_g_per_cm3": 5.81, "volume_Å3_per_atom": 15.45, "magnetic_order": "none", "dimensions_of_bonding": 3, "is_polar": false, "nearest_neighbours_Å": {"Ti–C": 2.1, "Ti–In": 2.85}, "neighbours": {"Ti1": "2 C at 2.18 Å (165° apart), 10 Ti (4 at 2.94, 4 at 3.11 and 2 at 3.15 Å) and 3 In (2 at 2.96 and 1 at 3.17 Å)", "Ti2": "2 C at 2.10 Å (97° apart), 9 Ti at 2.78 to 3.41 Å and 3 In (1 at 2.85 and 2 at 2.88 Å)", "In": "9 Ti at 2.85 to 3.17 Å and 2 In at 3.15 Å", "C": "6 Ti (4 at 2.10 and 2 at 2.18 Å) [CTi₆ octahedron, angles 83 to 97°]"}, "lowest_mixture_of_other_formulas": [{"formula": "Ti2InC", "space_group": "P6_3/mmc", "share_of_atoms": 0.8, "formation_energy_eV_per_atom": -0.794, "structure_is_from": "the Materials Project"}, {"formula": "Ti", "share_of_atoms": 0.2}], "energy_above_that_mixture_meV_per_atom": 25}, "notes_on_the_results": {"notes": ["The crystal lies 35 meV per atom above another structure of this formula, one from the Materials Project in space group Pm-3m. That structure has a formation energy of −0.645 eV per atom and 15.2 Å³ per atom, and is listed with 5 atoms in its primitive cell. On its own mesh of k-points, that structure's gap is zero in r²SCAN. The Materials Project or the COD lists a sample in that space group.", "No lower state came from starting with parallel or opposed spins."]}, "run_times": {"relaxation_and_ground_state": ["The learned potential PET-MAD, first guess at the structure, which DFT may not use (10 atoms): 15 s on 4 vCPUs (AMD EPYC).", "r²SCAN single point, 8 runs (10 atoms): from 13 s (192 k-points, light settings) to 73 s (192 k-points, spin-polarised, light settings) on 4 vCPUs (Intel Xeon), summing to 5.0 min.", "r²SCAN single point, 3 runs (spin-polarised, light settings): from 6 s (10 atoms, 192 k-points) to 29 s (20 atoms, 96 k-points) on 16 vCPUs, summing to 58 s.", "r²SCAN relaxation (10 atoms, 288 k-points, 7 steps): 23 s on 16 vCPUs (Intel Xeon).", "r²SCAN single point with band energies (10 atoms, 324 k-points, bands at 286 k-points): 14 s on 16 vCPUs (Intel Xeon).", "Together these used 46 vCPU-minutes."]}}